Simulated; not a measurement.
{"formula": "BaAg2Te2", "space_group": "Pnma", "property": "pair of antisites", "of": {"defect": "Ag and Ba on each other's sites", "ends_as": "another defect, in which an exchanged atom lies far from the site that it was given", "charge": 0}, "method": {"name": "r²SCAN+rVV10 supercell, relaxed in a fixed cell", "program": "our DFT code", "known_error": "It wasn't checked against measurement; in our tests larger cells changed it by up to 0.52 eV, and may change it by more where the two atoms aren't neighbours or leave their sites."}, "notes": ["Two nearby atoms of unlike elements, from among Ag, Ba and Te, were exchanged in a supercell of 60 atoms that repeats every 10.9 Å, and all atoms were relaxed in the fixed cell.", "Only the neutral defect was calculated, though in a crystal with a gap a charged one may cost less.", "An element's sites are numbered in the order in which the structure lists them.", "The values leave out spin–orbit coupling.", "The remaining notes are on the crystal's structure and ground state.", "r²SCAN+rVV10 puts Cu's and Ag's filled d levels too high, so such a compound's gap is typically 0.6 to 1.1 eV too narrow, and can close.", "With spin–orbit coupling a gap in r²SCAN+rVV10 is usually too narrow, so it needn't be nearer the real one than the gap without."], "caution": "The crystal's structure or ground state is in some doubt; see the notes after the results.", "values": {"energy_to_exchange_two_nearby_atoms_eV": 2.1}, "structure": {"cell": {"a": 10.908, "b": 4.602, "c": 11.824}, "sites": [["Ag", "4c", 0.0566, 0.25, 0.0816], ["Ag", "4c", 0.0574, 0.25, 0.5475], ["Ba", "4c", 0.2543, 0.25, 0.8066], ["Te", "4c", 0.3149, 0.25, 0.5196], ["Te", "4c", 0.4794, 0.25, 0.1886]], "relaxed_in": "r²SCAN+rVV10", "starting_structure": "a calculated one from the Materials Project"}, "ground_state": {"method": "r²SCAN+rVV10", "program": "our DFT code", "energy_above_hull_meV_per_atom": 0, "magnetic_order": "none"}, "notes_on_the_results": {"notes": ["The cheapest pair that stays exchanged is Ag2–Ba (4.20 Å), whose exchange takes 2.10 eV.", "The exchanged Ba ends 1.8 Å from the site that it was given, so the energy is that of what the swap turns into, and not of a plain pair of antisites. The distances that shorten by 0.4 Å or more, to under 3.6 Å, are 1 Ag–Ba from 4.60 to 3.34 Å, 1 Ag–Te from 5.76 to 2.73 Å, 1 Ag–Ag from 3.73 to 2.85 Å, 2 Ag–Ag from 5.11 to 2.87 Å, 1 Ba–Te from 5.40 to 3.51 Å, 1 Ag–Te from 3.71 to 2.82 Å and 5 more, which may include new bonds. In all, 1 Ba and 2 Ag move by 1.3 to 3.1 Å.", "The crystal's gap in r²SCAN+rVV10 is 1.10 eV, and the swap leaves no level deep in it, and no free electrons or holes.", "A learned potential (PET-OMat) finds that Ag2–Ba (4.20 Å) goes back, so DFT started that pair from the undistorted crystal. Also relaxed: Ag2–Te1 (2.83 Å), 0.56 eV higher; Ag1–Ba (6.03 Å), 0.65 eV higher; Ag2–Ba (5.86 Å) from its first guess, 0.70 eV higher; Ag2–Ba (5.86 Å) from a pushed guess, 0.74 eV higher; Ag1–Te1 (5.44 Å), 1.07 eV higher; Ag1–Te2 (2.84 Å), 1.18 eV higher; Ag1–Te2 (4.78 Å), 1.38 eV higher; Ag1–Ba (5.65 Å), 1.41 eV higher; Ag2–Te2 (5.45 Å), 1.65 eV higher; Ag2–Te2 (6.26 Å), 1.70 eV higher; Ag1–Te1 (5.90 Å), 1.74 eV higher; Ba–Te2 (3.71 Å), 3.73 eV higher. Ag1–Te1 (2.90 Å), Ag1–Te1 (2.79 Å), Ag2–Ba (3.74 Å), Ag2–Ba (3.73 Å), Ag2–Te2 (2.87 Å), Ag1–Ba (3.90 Å), Ag1–Ba (4.08 Å), Ag1–Ba (4.31 Å), Ag2–Te2 (2.92 Å) and Ag1–Te2 (5.41 Å) don't count, since on relaxing one of the two atoms goes back to its own site, or to another site of its element, or a like atom takes the site that it left. But the exchange of Ag1–Te1 (2.79 Å) then leaves another defect, with an atom of Ag 2.6 Å from the nearest Ag site. That takes only about 0.6 eV, on the relaxation's k-points and with no further check, so the crystal may disorder more easily than its swap suggests. Further pairs were relaxed only with that potential, which puts Ag1–Te2 (5.20 Å), Ba–Te1 (3.49 Å), Ba–Te1 (3.46 Å) and Ba–Te2 (5.14 Å) higher, though it can misrank them, but can't rule out Ag2–Ba (5.92 Å).", "The remaining notes are on the crystal's structure and ground state.", "An estimate puts this formula's other structure higher. It rests on a stored DFT result in VASP's r²SCAN+rVV10, shifted by a fit to the scale of our DFT code's r²SCAN+rVV10. Only the shift depends on a structure that a learned potential relaxed.", "The ground state's band edges weren't searched for again with spin–orbit coupling, so its gap with that may be too wide."]}, "run_times": {"this_property": ["The learned potential PET-OMat, relaxations of a supercell with an antisite pair, 2 runs (60 atoms): 85 s (12 defect positions) and 1.7 min (15 defect positions) on 16 vCPUs.", "Our DFT code, r²SCAN+rVV10 relaxation in a fixed cell, 11 runs (60 atoms, 4 k-points): from 77 s (6 steps) to 13 min (24 steps) on 4 vCPUs, summing to 59 min.", "Our DFT code, r²SCAN+rVV10 relaxation in a fixed cell, 11 runs (60 atoms, 4 k-points): from 55 s (8 steps) to 4.4 min (26 steps) on 16 vCPUs, summing to 21 min.", "Our DFT code, r²SCAN+rVV10 relaxation in a fixed cell, 3 runs (60 atoms, 4 k-points): from 5 s (6 steps) to 10 s (23 steps) on one H100 GPU, summing to 20 s.", "Our DFT code, r²SCAN+rVV10 single point, 6 runs (60 atoms): from 31 s to 67 s (both of those: 4 k-points, spin-polarised) on 16 vCPUs, summing to 4.2 min.", "Our DFT code, r²SCAN+rVV10 single point, 40 runs (60 atoms): from 79 s to 12 min (both of those: 4 k-points, spin-polarised) on 4 vCPUs, summing to 2.3 h.", "Our DFT code, r²SCAN+rVV10 single point, 6 runs (60 atoms, 4 k-points, spin-polarised): 4 to 5 s each on one H100 GPU, summing to 28 s.", "Our DFT code, r²SCAN+rVV10 single point, 2 runs (20 atoms): 9 s (12 k-points) and 19 s (36 k-points) on 4 vCPUs.", "Together these used 21 vCPU-hours and 48 s of an H100.", "Its runs, timed or not, include those on the perfect crystal."]}}